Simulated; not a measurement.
{"material": "amorphous Zn₀.₈Ba₀.₂O₁ on 4H-SiC", "family": "amorphous insulators on GaN and silicon carbide", "design": {"channel": "4H-SiC", "host": "Zn", "guest": "Ba", "share": 0.2, "nitrogen": 0}, "what": "one periodic stack of amorphous Zn₀.₈Ba₀.₂O₁ and 4H-SiC(0001), with two interfaces", "formula": "Ba12Zn48C120H24O72Si120", "method": "Quenched from the melt with the learned potential PET-MAD, and partly relaxed in r²SCAN with the channel's inner planes held. The barriers use this stack's line-up, HSE06 edges for the channel, and dielectric-dependent PBE0 edges for the vibrating glass. The channel is two mirrored halves, whose backs are capped with hydrogen and face each other across a gap.", "check_against_measurements": {"summary": "Barriers for holes were compared with 18 photoemission values from three groups, mostly of simple oxides on GaN. A change of insulator within one group's values was 0.63 eV off, against 1.03 eV for predicting no change, but among the metal oxides alone it was hardly better than predicting no change. Barriers for electrons failed the same check (1.6 eV off, no better than no change), and oxynitrides, the interface's own dipole and the other properties are unchecked.", "properties": {"barrier for holes": {"bar": "missed, with an error in a change of 0.63 eV, where 0.5 was allowed and predicting no change gives 1.03", "least_change_taken_as_resolved": "0.65 eV"}}, "failed": {"barrier for electrons": "an error in a change of 1.63 eV, against a bar of 0.50 and 1.60 for predicting no change"}}, "known_limit": "Against 12 measured cases on GaN and SiC, ten of this method's conduction edges were within about 0.8 eV, as often high as low. MgO's was about 3 eV too low, and that of an oxide of Al and Ti 1.5 eV too high. So a change in the barrier for electrons between insulators was no better than predicting none.", "caveats": ["By our own rule, a cell is partly crystallised if its cations' strongest Bragg peak is over half a perfect crystal's. Glassy ones have 0.15 to 0.4 of it, and some lie between.", "The hybrid's gaps of these glasses can miss those of real films by about 2 eV either way. Silica's is 9.9 eV against a measured 8.9 (Afanas'ev and Stesmans, 2000), and MgO's barriers on GaN are 2.3 eV for holes and 0.1 for electrons, against a measured 1.2 and 2.8 (Supardan and colleagues, 2019)."], "quench_ps": 14.4, "partly_crystallised": false, "strongest_bragg_peak_of_the_cations": 0.289, "barriers_ev": {"electrons": -1.747, "holes": 2.192}, "r2scan_gap_at_one_k_point_ev": 1.297, "largest_force_left_ev_angstrom": 0.246, "structure_from_learned_potential": {"lattice_angstrom": [[9.228, 5.328, 0.0], [-9.228, 5.328, 0.0], [0.0, 0.0, 49.137]], "sites_fractional": [["Si", 0.0051, 0.5052, 0.5576], ["Si", 0.1666, 0.8386, 0.5573], ["Si", 0.0013, 0.0075, 0.5581], ["Si", 0.1681, 0.3369, 0.5575], ["Si", 0.3345, 0.6719, 0.5574], ["Si", 0.3346, 0.171, 0.5585], ["Si", 0.5027, 0.5032, 0.5588], ["Si", 0.6667, 0.8368, 0.5581], ["Si", 0.4983, 0.0051, 0.5581], ["Si", 0.6693, 0.3391, 0.5577], ["Si", 0.8346, 0.6712, 0.5581], ["Si", 0.83, 0.1685, 0.5576], ["C", 0.1685, 0.6712, 0.5444], ["C", 0.3338, 0.0044, 0.5448], ["C", 0.1682, 0.1706, 0.5451], ["C", 0.3353, 0.5038, 0.5452], ["C", 0.5014, 0.8387, 0.5454], ["C", 0.5019, 0.337, 0.5452], ["C", 0.6678, 0.6704, 0.5454], ["C", 0.8331, 0.0032, 0.5449], ["C", 0.6658, 0.1705, 0.5449], ["C", 0.8366, 0.5049, 0.5453], ["C", 0.9992, 0.8387, 0.5452], ["C", 0.9996, 0.3351, 0.5452], ["Si", 0.1669, 0.6673, 0.5064], ["Si", 0.3336, 0.0009, 0.5066], ["Si", 0.167, 0.1671, 0.5067], ["Si", 0.3337, 0.5005, 0.5067], ["Si", 0.5003, 0.8344, 0.5067], ["Si", 0.5001, 0.3338, 0.5068], ["Si", 0.6668, 0.6672, 0.5068], ["Si", 0.8333, 0.0003, 0.5066], ["Si", 0.6662, 0.1672, 0.5066], ["Si", 0.8338, 0.5009, 0.5067], ["Si", 0.9995, 0.8343, 0.5067], ["Si", 0.9998, 0.3335, 0.5066], ["C", 0.1667, 0.5, 0.4938], ["C", 0.3333, 0.8333, 0.4938], ["C", 0.1667, 1.0, 0.4938], ["C", 0.3333, 0.3333, 0.4938], ["C", 0.5, 0.6667, 0.4938], ["C", 0.5, 0.1667, 0.4938], ["C", 0.6667, 0.5, 0.4938], ["C", 0.8333, 0.8333, 0.4938], ["C", 0.6667, 1.0, 0.4938], ["C", 0.8333, 0.3333, 0.4938], ["C", 0.0, 0.6667, 0.4938], ["C", 0.0, 0.1667, 0.4938], ["Si", 0.1667, 0.5, 0.4552], ["Si", 0.3333, 0.8333, 0.4552], ["Si", 0.1667, 1.0, 0.4552], ["Si", 0.3333, 0.3333, 0.4552], ["Si", 0.5, 0.6667, 0.4552], ["Si", 0.5, 0.1667, 0.4552], ["Si", 0.6667, 0.5, 0.4552], ["Si", 0.8333, 0.8333, 0.4552], ["Si", 0.6667, 1.0, 0.4552], ["Si", 0.8333, 0.3333, 0.4552], ["Si", 0.0, 0.6667, 0.4552], ["Si", 0.0, 0.1667, 0.4552], ["C", 0.1667, 0.6667, 0.4424], ["C", 0.3333, 0.0, 0.4424], ["C", 0.1667, 0.1667, 0.4424], ["C", 0.3333, 0.5, 0.4424], ["C", 0.5, 0.8333, 0.4424], ["C", 0.5, 0.3333, 0.4424], ["C", 0.6667, 0.6667, 0.4424], ["C", 0.8333, 0.0, 0.4424], ["C", 0.6667, 0.1667, 0.4424], ["C", 0.8333, 0.5, 0.4424], ["C", 0.0, 0.8333, 0.4424], ["C", 0.0, 0.3333, 0.4424], ["Si", 0.1667, 0.6667, 0.404], ["Si", 0.3333, 0.0, 0.404], ["Si", 0.1667, 0.1667, 0.404], ["Si", 0.3333, 0.5, 0.404], ["Si", 0.5, 0.8333, 0.404], ["Si", 0.5, 0.3333, 0.404], ["Si", 0.6667, 0.6667, 0.404], ["Si", 0.8333, 0.0, 0.404], ["Si", 0.6667, 0.1667, 0.404], ["Si", 0.8333, 0.5, 0.404], ["Si", 0.0, 0.8333, 0.404], ["Si", 0.0, 0.3333, 0.404], ["C", 1.0, 0.5, 0.3913], ["C", 0.1667, 0.8333, 0.3913], ["C", 0.0, 0.0, 0.3913], ["C", 0.1667, 0.3333, 0.3913], ["C", 0.3333, 0.6667, 0.3913], ["C", 0.3333, 0.1667, 0.3913], ["C", 0.5, 0.5, 0.3913], ["C", 0.6667, 0.8333, 0.3913], ["C", 0.5, 1.0, 0.3913], ["C", 0.6667, 0.3333, 0.3913], ["C", 0.8333, 0.6667, 0.3913], ["C", 0.8333, 0.1667, 0.3913], ["Si", 1.0, 0.5, 0.3527], ["Si", 0.1667, 0.8333, 0.3527], ["Si", 0.0, 0.0, 0.3527], ["Si", 0.1667, 0.3333, 0.3527], ["Si", 0.3333, 0.6667, 0.3527], ["Si", 0.3333, 0.1667, 0.3527], ["Si", 0.5, 0.5, 0.3527], ["Si", 0.6667, 0.8333, 0.3527], ["Si", 0.5, 1.0, 0.3527], ["Si", 0.6667, 0.3333, 0.3527], ["Si", 0.8333, 0.6667, 0.3527], ["Si", 0.8333, 0.1667, 0.3527], ["C", 0.1667, 0.6667, 0.3399], ["C", 0.3333, 0.0, 0.3399], ["C", 0.1667, 0.1667, 0.3399], ["C", 0.3333, 0.5, 0.3399], ["C", 0.5, 0.8333, 0.3399], ["C", 0.5, 0.3333, 0.3399], ["C", 0.6667, 0.6667, 0.3399], ["C", 0.8333, 0.0, 0.3399], ["C", 0.6667, 0.1667, 0.3399], ["C", 0.8333, 0.5, 0.3399], ["C", 0.0, 0.8333, 0.3399], ["C", 0.0, 0.3333, 0.3399], ["H", 0.1667, 0.6667, 0.3181], ["H", 0.3333, 0.0, 0.3181], ["H", 0.1667, 0.1667, 0.3181], ["H", 0.3333, 0.5, 0.3181], ["H", 0.5, 0.8333, 0.3181], ["H", 0.5, 0.3333, 0.3181], ["H", 0.6667, 0.6667, 0.3181], ["H", 0.8333, 0.0, 0.3181], ["H", 0.6667, 0.1667, 0.3181], ["H", 0.8333, 0.5, 0.3181], ["H", 0.0, 0.8333, 0.3181], ["H", 0.0, 0.3333, 0.3181], ["Si", 0.0007, 0.5024, 0.9988], ["Si", 0.1683, 0.8386, 0.0005], ["Si", 0.9963, 0.0013, 0.9998], ["Si", 0.1674, 0.3362, 0.9986], ["Si", 0.3318, 0.668, 0.0006], ["Si", 0.3336, 0.1692, 0.9997], ["Si", 0.5033, 0.5037, 0.0005], ["Si", 0.6663, 0.8363, 0.0007], ["Si", 0.5017, 0.0033, 0.0005], ["Si", 0.6693, 0.3376, 0.0007], ["Si", 0.8354, 0.6702, 0.9997], ["Si", 0.8338, 0.1709, 0.9983], ["C", 0.1665, 0.6697, 0.0126], ["C", 0.3352, 0.0039, 0.013], ["C", 0.166, 0.1682, 0.0118], ["C", 0.3344, 0.5022, 0.0125], ["C", 0.4988, 0.8349, 0.0129], ["C", 0.5, 0.3351, 0.0129], ["C", 0.6689, 0.6701, 0.0131], ["C", 0.8325, 0.0036, 0.0127], ["C", 0.6679, 0.1696, 0.0127], ["C", 0.8355, 0.5038, 0.0126], ["C", 0.0005, 0.8364, 0.0128], ["C", 0.001, 0.3358, 0.012], ["Si", 0.1664, 0.6669, 0.0511], ["Si", 0.3337, 0.0008, 0.0513], ["Si", 0.1664, 0.167, 0.0507], ["Si", 0.3332, 0.5001, 0.0511], ["Si", 0.4997, 0.8335, 0.0514], ["Si", 0.4997, 0.3333, 0.0512], ["Si", 0.6672, 0.6672, 0.0513], ["Si", 0.8334, 0.001, 0.051], ["Si", 0.6672, 0.1672, 0.0511], ["Si", 0.834, 0.5007, 0.051], ["Si", 0.9999, 0.8337, 0.0512], ["Si", 0.0, 0.3336, 0.0506], ["C", 0.1667, 0.5, 0.0639], ["C", 0.3333, 0.8333, 0.0639], ["C", 0.1667, 1.0, 0.0639], ["C", 0.3333, 0.3333, 0.0639], ["C", 0.5, 0.6667, 0.0639], ["C", 0.5, 0.1667, 0.0639], ["C", 0.6667, 0.5, 0.0639], ["C", 0.8333, 0.8333, 0.0639], ["C", 0.6667, 1.0, 0.0639], ["C", 0.8333, 0.3333, 0.0639], ["C", 0.0, 0.6667, 0.0639], ["C", 0.0, 0.1667, 0.0639], ["Si", 0.1667, 0.5, 0.1025], ["Si", 0.3333, 0.8333, 0.1025], ["Si", 0.1667, 1.0, 0.1025], ["Si", 0.3333, 0.3333, 0.1025], ["Si", 0.5, 0.6667, 0.1025], ["Si", 0.5, 0.1667, 0.1025], ["Si", 0.6667, 0.5, 0.1025], ["Si", 0.8333, 0.8333, 0.1025], ["Si", 0.6667, 1.0, 0.1025], ["Si", 0.8333, 0.3333, 0.1025], ["Si", 0.0, 0.6667, 0.1025], ["Si", 0.0, 0.1667, 0.1025], ["C", 0.1667, 0.6667, 0.1153], ["C", 0.3333, 0.0, 0.1153], ["C", 0.1667, 0.1667, 0.1153], ["C", 0.3333, 0.5, 0.1153], ["C", 0.5, 0.8333, 0.1153], ["C", 0.5, 0.3333, 0.1153], ["C", 0.6667, 0.6667, 0.1153], ["C", 0.8333, 0.0, 0.1153], ["C", 0.6667, 0.1667, 0.1153], ["C", 0.8333, 0.5, 0.1153], ["C", 0.0, 0.8333, 0.1153], ["C", 0.0, 0.3333, 0.1153], ["Si", 0.1667, 0.6667, 0.1537], ["Si", 0.3333, 0.0, 0.1537], ["Si", 0.1667, 0.1667, 0.1537], ["Si", 0.3333, 0.5, 0.1537], ["Si", 0.5, 0.8333, 0.1537], ["Si", 0.5, 0.3333, 0.1537], ["Si", 0.6667, 0.6667, 0.1537], ["Si", 0.8333, 0.0, 0.1537], ["Si", 0.6667, 0.1667, 0.1537], ["Si", 0.8333, 0.5, 0.1537], ["Si", 0.0, 0.8333, 0.1537], ["Si", 0.0, 0.3333, 0.1537], ["C", 1.0, 0.5, 0.1664], ["C", 0.1667, 0.8333, 0.1664], ["C", 0.0, 0.0, 0.1664], ["C", 0.1667, 0.3333, 0.1664], ["C", 0.3333, 0.6667, 0.1664], ["C", 0.3333, 0.1667, 0.1664], ["C", 0.5, 0.5, 0.1664], ["C", 0.6667, 0.8333, 0.1664], ["C", 0.5, 1.0, 0.1664], ["C", 0.6667, 0.3333, 0.1664], ["C", 0.8333, 0.6667, 0.1664], ["C", 0.8333, 0.1667, 0.1664], ["Si", 1.0, 0.5, 0.205], ["Si", 0.1667, 0.8333, 0.205], ["Si", 0.0, 0.0, 0.205], ["Si", 0.1667, 0.3333, 0.205], ["Si", 0.3333, 0.6667, 0.205], ["Si", 0.3333, 0.1667, 0.205], ["Si", 0.5, 0.5, 0.205], ["Si", 0.6667, 0.8333, 0.205], ["Si", 0.5, 1.0, 0.205], ["Si", 0.6667, 0.3333, 0.205], ["Si", 0.8333, 0.6667, 0.205], ["Si", 0.8333, 0.1667, 0.205], ["C", 0.1667, 0.6667, 0.2178], ["C", 0.3333, 0.0, 0.2178], ["C", 0.1667, 0.1667, 0.2178], ["C", 0.3333, 0.5, 0.2178], ["C", 0.5, 0.8333, 0.2178], ["C", 0.5, 0.3333, 0.2178], ["C", 0.6667, 0.6667, 0.2178], ["C", 0.8333, 0.0, 0.2178], ["C", 0.6667, 0.1667, 0.2178], ["C", 0.8333, 0.5, 0.2178], ["C", 0.0, 0.8333, 0.2178], ["C", 0.0, 0.3333, 0.2178], ["H", 0.1667, 0.6667, 0.2396], ["H", 0.3333, 0.0, 0.2396], ["H", 0.1667, 0.1667, 0.2396], ["H", 0.3333, 0.5, 0.2396], ["H", 0.5, 0.8333, 0.2396], ["H", 0.5, 0.3333, 0.2396], ["H", 0.6667, 0.6667, 0.2396], ["H", 0.8333, 0.0, 0.2396], ["H", 0.6667, 0.1667, 0.2396], ["H", 0.8333, 0.5, 0.2396], ["H", 0.0, 0.8333, 0.2396], ["H", 0.0, 0.3333, 0.2396], ["O", 0.1629, 0.839, 0.5899], ["Zn", 0.6742, 0.5056, 0.9477], ["Zn", 0.7216, 0.744, 0.8386], ["Zn", 0.7882, 0.2503, 0.7773], ["Zn", 0.3885, 0.2266, 0.6827], ["O", 0.5867, 0.7516, 0.81], ["O", 0.3501, 0.5124, 0.645], ["O", 0.5002, 0.3535, 0.8087], ["Zn", 0.9723, 0.7691, 0.7329], ["O", 0.2029, 0.2281, 0.6807], ["O", 0.0432, 0.0416, 0.8136], ["O", 0.1075, 0.2232, 0.7609], ["Ba", 0.081, 0.5483, 0.8375], ["Zn", 0.5089, 0.1891, 0.6089], ["Zn", 0.6987, 0.3706, 0.7184], ["O", 0.1731, 0.8483, 0.9671], ["O", 0.0148, 0.5136, 0.5911], ["Zn", 0.0157, 0.0345, 0.7746], ["Zn", 0.4909, 0.536, 0.7148], ["O", 0.0798, 0.1932, 0.8688], ["O", 0.6989, 0.8912, 0.8581], ["O", 0.9184, 0.8421, 0.763], ["Zn", 0.8359, 0.8394, 0.6082], ["O", 0.1013, 0.9656, 0.911], ["Zn", 0.0086, 0.0656, 0.8993], ["Zn", 0.5673, 0.9156, 0.7957], ["O", 0.6548, 0.4699, 0.9094], ["Zn", 0.0261, 0.6729, 0.665], ["O", 0.1774, 0.3448, 0.9655], ["O", 0.6696, 0.8414, 0.5918], ["O", 0.8431, 0.0879, 0.9085], ["Zn", 0.0211, 0.8544, 0.8157], ["Zn", 0.7089, 0.0945, 0.9357], ["O", 0.5932, 0.1658, 0.9168], ["O", 0.3319, 0.6726, 0.5908], ["Zn", 0.3021, 0.9377, 0.7196], ["O", 0.8514, 0.5152, 0.6469], ["O", 0.5292, 0.5859, 0.8579], ["Zn", 0.8514, 0.507, 0.6083], ["Zn", 0.8121, 0.7911, 0.68], ["O", 0.3458, 0.0248, 0.7577], ["Ba", 0.3451, 0.9801, 0.8948], ["O", 0.7028, 0.0467, 0.7688], ["O", 0.5019, 0.8599, 0.9112], ["Ba", 0.9152, 0.6844, 0.8906], ["O", 0.9866, 0.9924, 0.9664], ["Zn", 0.084, 0.0149, 0.6919], ["O", 0.329, 0.7595, 0.8582], ["Zn", 0.8178, 0.8329, 0.9473], ["O", 0.8808, 0.8921, 0.6452], ["Ba", 0.3973, 0.7442, 0.6709], ["Zn", 0.1121, 0.3367, 0.7906], ["O", 0.9758, 0.2488, 0.6475], ["Zn", 0.0208, 0.5781, 0.7159], ["O", 0.6529, 0.2758, 0.7562], ["Ba", 0.5966, 0.5114, 0.6418], ["O", 0.5109, 0.5069, 0.9671], ["O", 0.7568, 0.2676, 0.6923], ["Zn", 0.3496, 0.4957, 0.9484], ["Zn", 0.8981, 0.3752, 0.6629], ["O", 0.8318, 0.6727, 0.9662], ["Zn", 0.6864, 0.8902, 0.8969], ["Zn", 0.6507, 0.9949, 0.6105], ["O", 0.3285, 0.6677, 0.9664], ["Zn", 0.1823, 0.3512, 0.6554], ["Zn", 0.4813, 0.1828, 0.8208], ["Zn", 0.1795, 0.6896, 0.6091], ["O", 0.6158, 0.6857, 0.6886], ["Ba", 0.3836, 0.2789, 0.7577], ["O", 0.7383, 0.7558, 0.9122], ["O", 0.3133, 0.0712, 0.8468], ["Zn", 0.1681, 0.1251, 0.8454], ["Zn", 0.4957, 0.829, 0.949], ["O", 0.3898, 0.767, 0.7745], ["Ba", 0.0498, 0.2936, 0.7141], ["O", 0.5321, 0.0366, 0.8215], ["O", 0.6486, 0.0075, 0.6496], ["O", 0.16, 0.7463, 0.7372], ["O", 0.6763, 0.3475, 0.5914], ["Zn", 0.5497, 0.5679, 0.8974], ["Zn", 0.5449, 0.0626, 0.748], ["O", 0.5061, 0.0044, 0.9668], ["O", 0.545, 0.5777, 0.7558], ["Zn", 0.3297, 0.6801, 0.897], ["Zn", 0.4365, 0.6138, 0.7835], ["O", 0.8558, 0.5505, 0.7348], ["Zn", 0.3278, 0.9015, 0.8316], ["O", 0.3329, 0.1621, 0.9658], ["O", 0.5017, 0.0156, 0.5917], ["O", 0.9417, 0.3412, 0.8017], ["O", 0.1559, 0.679, 0.9096], ["O", 0.9804, 0.7826, 0.6929], ["O", 0.0678, 0.5187, 0.6843], ["Zn", 0.8406, 0.0432, 0.6611], ["Ba", 0.1836, 0.9955, 0.6301], ["Zn", 0.9943, 0.2003, 0.609], ["O", 0.9994, 0.0186, 0.5919], ["O", 0.2816, 0.4729, 0.8094], ["O", 0.4728, 0.9057, 0.7195], ["O", 0.6683, 0.3423, 0.9675], ["Ba", 0.7454, 0.5582, 0.7819], ["O", 0.8368, 0.1792, 0.9655], ["Ba", 0.6968, 0.859, 0.7355], ["O", 0.873, 0.399, 0.8754], ["Zn", 0.1544, 0.005, 0.9485], ["Zn", 0.3382, 0.706, 0.7365], ["O", 0.8999, 0.007, 0.6979], ["Zn", 0.7104, 0.3355, 0.8965], ["Zn", 0.4966, 0.7553, 0.8464], ["O", 0.1971, 0.7664, 0.6443], ["Zn", 0.3366, 0.5085, 0.6065], ["O", 0.0078, 0.5109, 0.9658], ["O", 0.3116, 0.5425, 0.7174], ["Zn", 0.5071, 0.1791, 0.9503], ["O", 0.6615, 0.8391, 0.9674], ["O", 0.5021, 0.5052, 0.5918], ["Zn", 0.2454, 0.835, 0.7742], ["O", 0.5174, 0.3676, 0.7083], ["O", 0.8202, 0.1619, 0.5911], ["O", 0.4939, 0.2166, 0.6481], ["Ba", 0.8374, 0.1551, 0.8484], ["O", 0.1679, 0.3388, 0.591], ["Zn", 0.4272, 0.4522, 0.8299], ["Ba", 0.0259, 0.3607, 0.9252], ["O", 0.3594, 0.528, 0.9106], ["Zn", 0.6171, 0.1557, 0.6652], ["O", 0.8681, 0.6967, 0.8347], ["O", 0.1565, 0.7881, 0.8094], ["O", 0.8323, 0.67, 0.5919], ["O", 0.2675, 0.0208, 0.6897], ["Zn", 0.1516, 0.6836, 0.9479], ["O", 0.3384, 0.1716, 0.5915]]}, "structure_after_r2scan": {"lattice_angstrom": [[9.228, 5.328, 0.0], [-9.228, 5.328, 0.0], [0.0, 0.0, 49.137]], "sites_fractional": [["Si", 0.0048, 0.5018, 0.5576], ["Si", 0.1656, 0.8346, 0.5571], ["Si", 0.9996, 0.0027, 0.5577], ["Si", 0.1668, 0.3332, 0.5574], ["Si", 0.3341, 0.6685, 0.5573], ["Si", 0.3333, 0.1675, 0.5585], ["Si", 0.5023, 0.5003, 0.5586], ["Si", 0.6659, 0.8327, 0.5575], ["Si", 0.4971, 0.0, 0.5577], ["Si", 0.6667, 0.3344, 0.558], ["Si", 0.8335, 0.6661, 0.5578], ["Si", 0.8284, 0.1652, 0.5575], ["C", 0.168, 0.6682, 0.5445], ["C", 0.3327, 0.0012, 0.5448], ["C", 0.1671, 0.1672, 0.5452], ["C", 0.3344, 0.5007, 0.5454], ["C", 0.5005, 0.8348, 0.5452], ["C", 0.5005, 0.3338, 0.5453], ["C", 0.6674, 0.6669, 0.5452], ["C", 0.8322, 0.0004, 0.5448], ["C", 0.6643, 0.1671, 0.545], ["C", 0.8351, 0.5001, 0.5456], ["C", 0.9982, 0.8347, 0.5452], ["C", 0.9987, 0.3321, 0.5453], ["Si", 0.1669, 0.6668, 0.5064], ["Si", 0.3334, 0.0004, 0.5066], ["Si", 0.1668, 0.1665, 0.5067], ["Si", 0.3336, 0.4999, 0.5067], ["Si", 0.5, 0.8337, 0.5066], ["Si", 0.4999, 0.3332, 0.5068], ["Si", 0.6668, 0.6666, 0.5067], ["Si", 0.8332, 0.9999, 0.5065], ["Si", 0.666, 0.1667, 0.5066], ["Si", 0.8335, 0.4999, 0.5067], ["Si", 0.9993, 0.8337, 0.5066], ["Si", 0.9996, 0.3329, 0.5066], ["C", 0.1667, 0.5, 0.4938], ["C", 0.3333, 0.8333, 0.4938], ["C", 0.1667, 1.0, 0.4938], ["C", 0.3333, 0.3333, 0.4938], ["C", 0.5, 0.6667, 0.4938], ["C", 0.5, 0.1667, 0.4938], ["C", 0.6667, 0.5, 0.4938], ["C", 0.8333, 0.8333, 0.4938], ["C", 0.6667, 1.0, 0.4938], ["C", 0.8333, 0.3333, 0.4938], ["C", 0.0, 0.6667, 0.4938], ["C", 0.0, 0.1667, 0.4938], ["Si", 0.1667, 0.5, 0.4552], ["Si", 0.3333, 0.8333, 0.4552], ["Si", 0.1667, 1.0, 0.4552], ["Si", 0.3333, 0.3333, 0.4552], ["Si", 0.5, 0.6667, 0.4552], ["Si", 0.5, 0.1667, 0.4552], ["Si", 0.6667, 0.5, 0.4552], ["Si", 0.8333, 0.8333, 0.4552], ["Si", 0.6667, 1.0, 0.4552], ["Si", 0.8333, 0.3333, 0.4552], ["Si", 0.0, 0.6667, 0.4552], ["Si", 0.0, 0.1667, 0.4552], ["C", 0.1667, 0.6667, 0.4424], ["C", 0.3333, 0.0, 0.4424], ["C", 0.1667, 0.1667, 0.4424], ["C", 0.3333, 0.5, 0.4424], ["C", 0.5, 0.8333, 0.4424], ["C", 0.5, 0.3333, 0.4424], ["C", 0.6667, 0.6667, 0.4424], ["C", 0.8333, 0.0, 0.4424], ["C", 0.6667, 0.1667, 0.4424], ["C", 0.8333, 0.5, 0.4424], ["C", 0.0, 0.8333, 0.4424], ["C", 0.0, 0.3333, 0.4424], ["Si", 0.1667, 0.6667, 0.404], ["Si", 0.3333, 0.0, 0.404], ["Si", 0.1667, 0.1667, 0.404], ["Si", 0.3333, 0.5, 0.404], ["Si", 0.5, 0.8333, 0.404], ["Si", 0.5, 0.3333, 0.404], ["Si", 0.6667, 0.6667, 0.404], ["Si", 0.8333, 0.0, 0.404], ["Si", 0.6667, 0.1667, 0.404], ["Si", 0.8333, 0.5, 0.404], ["Si", 0.0, 0.8333, 0.404], ["Si", 0.0, 0.3333, 0.404], ["C", 1.0, 0.5, 0.3913], ["C", 0.1667, 0.8333, 0.3913], ["C", 0.0, 0.0, 0.3913], ["C", 0.1667, 0.3333, 0.3913], ["C", 0.3333, 0.6667, 0.3913], ["C", 0.3333, 0.1667, 0.3913], ["C", 0.5, 0.5, 0.3913], ["C", 0.6667, 0.8333, 0.3913], ["C", 0.5, 1.0, 0.3913], ["C", 0.6667, 0.3333, 0.3913], ["C", 0.8333, 0.6667, 0.3913], ["C", 0.8333, 0.1667, 0.3913], ["Si", 1.0, 0.5, 0.3527], ["Si", 0.1667, 0.8333, 0.3527], ["Si", 0.0, 0.0, 0.3527], ["Si", 0.1667, 0.3333, 0.3527], ["Si", 0.3333, 0.6667, 0.3527], ["Si", 0.3333, 0.1667, 0.3527], ["Si", 0.5, 0.5, 0.3527], ["Si", 0.6667, 0.8333, 0.3527], ["Si", 0.5, 1.0, 0.3527], ["Si", 0.6667, 0.3333, 0.3527], ["Si", 0.8333, 0.6667, 0.3527], ["Si", 0.8333, 0.1667, 0.3527], ["C", 0.1667, 0.6667, 0.3399], ["C", 0.3333, 0.0, 0.3399], ["C", 0.1667, 0.1667, 0.3399], ["C", 0.3333, 0.5, 0.3399], ["C", 0.5, 0.8333, 0.3399], ["C", 0.5, 0.3333, 0.3399], ["C", 0.6667, 0.6667, 0.3399], ["C", 0.8333, 0.0, 0.3399], ["C", 0.6667, 0.1667, 0.3399], ["C", 0.8333, 0.5, 0.3399], ["C", 0.0, 0.8333, 0.3399], ["C", 0.0, 0.3333, 0.3399], ["H", 0.1667, 0.6667, 0.3181], ["H", 0.3333, 0.0, 0.3181], ["H", 0.1667, 0.1667, 0.3181], ["H", 0.3333, 0.5, 0.3181], ["H", 0.5, 0.8333, 0.3181], ["H", 0.5, 0.3333, 0.3181], ["H", 0.6667, 0.6667, 0.3181], ["H", 0.8333, 0.0, 0.3181], ["H", 0.6667, 0.1667, 0.3181], ["H", 0.8333, 0.5, 0.3181], ["H", 0.0, 0.8333, 0.3181], ["H", 0.0, 0.3333, 0.3181], ["Si", 0.9984, 0.4978, 0.9991], ["Si", 0.1676, 0.8348, 0.0003], ["Si", 0.9955, 0.9976, 0.9998], ["Si", 0.1659, 0.3314, 0.9991], ["Si", 0.3301, 0.6626, 0.0008], ["Si", 0.3327, 0.1656, 0.9996], ["Si", 0.503, 0.5003, 0.0006], ["Si", 0.666, 0.8332, 0.0007], ["Si", 0.5006, 0.9986, 0.0006], ["Si", 0.6677, 0.3328, 0.0007], ["Si", 0.835, 0.6661, 0.0], ["Si", 0.8329, 0.1669, 0.9987], ["C", 0.1653, 0.666, 0.0125], ["C", 0.3345, 0.0005, 0.0128], ["C", 0.1652, 0.1643, 0.0118], ["C", 0.3336, 0.4981, 0.0126], ["C", 0.4978, 0.8306, 0.0128], ["C", 0.4992, 0.3318, 0.0127], ["C", 0.6684, 0.6674, 0.0129], ["C", 0.832, 0.0003, 0.0126], ["C", 0.6667, 0.1655, 0.0127], ["C", 0.8338, 0.4995, 0.0127], ["C", 0.0003, 0.8333, 0.0127], ["C", 0.9999, 0.3322, 0.0121], ["Si", 0.1661, 0.6664, 0.0511], ["Si", 0.3336, 0.0003, 0.0512], ["Si", 0.1663, 0.1661, 0.0508], ["Si", 0.3332, 0.4995, 0.0511], ["Si", 0.4995, 0.8328, 0.0513], ["Si", 0.4995, 0.3327, 0.0512], ["Si", 0.6672, 0.6669, 0.0513], ["Si", 0.8333, 0.0003, 0.0511], ["Si", 0.6669, 0.1665, 0.0511], ["Si", 0.8336, 0.4999, 0.0511], ["Si", 0.9999, 0.8332, 0.0511], ["Si", 0.9997, 0.3329, 0.0507], ["C", 0.1667, 0.5, 0.0639], ["C", 0.3333, 0.8333, 0.0639], ["C", 0.1667, 1.0, 0.0639], ["C", 0.3333, 0.3333, 0.0639], ["C", 0.5, 0.6667, 0.0639], ["C", 0.5, 0.1667, 0.0639], ["C", 0.6667, 0.5, 0.0639], ["C", 0.8333, 0.8333, 0.0639], ["C", 0.6667, 1.0, 0.0639], ["C", 0.8333, 0.3333, 0.0639], ["C", 0.0, 0.6667, 0.0639], ["C", 0.0, 0.1667, 0.0639], ["Si", 0.1667, 0.5, 0.1025], ["Si", 0.3333, 0.8333, 0.1025], ["Si", 0.1667, 1.0, 0.1025], ["Si", 0.3333, 0.3333, 0.1025], ["Si", 0.5, 0.6667, 0.1025], ["Si", 0.5, 0.1667, 0.1025], ["Si", 0.6667, 0.5, 0.1025], ["Si", 0.8333, 0.8333, 0.1025], ["Si", 0.6667, 1.0, 0.1025], ["Si", 0.8333, 0.3333, 0.1025], ["Si", 0.0, 0.6667, 0.1025], ["Si", 0.0, 0.1667, 0.1025], ["C", 0.1667, 0.6667, 0.1153], ["C", 0.3333, 0.0, 0.1153], ["C", 0.1667, 0.1667, 0.1153], ["C", 0.3333, 0.5, 0.1153], ["C", 0.5, 0.8333, 0.1153], ["C", 0.5, 0.3333, 0.1153], ["C", 0.6667, 0.6667, 0.1153], ["C", 0.8333, 0.0, 0.1153], ["C", 0.6667, 0.1667, 0.1153], ["C", 0.8333, 0.5, 0.1153], ["C", 0.0, 0.8333, 0.1153], ["C", 0.0, 0.3333, 0.1153], ["Si", 0.1667, 0.6667, 0.1537], ["Si", 0.3333, 0.0, 0.1537], ["Si", 0.1667, 0.1667, 0.1537], ["Si", 0.3333, 0.5, 0.1537], ["Si", 0.5, 0.8333, 0.1537], ["Si", 0.5, 0.3333, 0.1537], ["Si", 0.6667, 0.6667, 0.1537], ["Si", 0.8333, 0.0, 0.1537], ["Si", 0.6667, 0.1667, 0.1537], ["Si", 0.8333, 0.5, 0.1537], ["Si", 0.0, 0.8333, 0.1537], ["Si", 0.0, 0.3333, 0.1537], ["C", 1.0, 0.5, 0.1664], ["C", 0.1667, 0.8333, 0.1664], ["C", 0.0, 0.0, 0.1664], ["C", 0.1667, 0.3333, 0.1664], ["C", 0.3333, 0.6667, 0.1664], ["C", 0.3333, 0.1667, 0.1664], ["C", 0.5, 0.5, 0.1664], ["C", 0.6667, 0.8333, 0.1664], ["C", 0.5, 1.0, 0.1664], ["C", 0.6667, 0.3333, 0.1664], ["C", 0.8333, 0.6667, 0.1664], ["C", 0.8333, 0.1667, 0.1664], ["Si", 1.0, 0.5, 0.205], ["Si", 0.1667, 0.8333, 0.205], ["Si", 0.0, 0.0, 0.205], ["Si", 0.1667, 0.3333, 0.205], ["Si", 0.3333, 0.6667, 0.205], ["Si", 0.3333, 0.1667, 0.205], ["Si", 0.5, 0.5, 0.205], ["Si", 0.6667, 0.8333, 0.205], ["Si", 0.5, 1.0, 0.205], ["Si", 0.6667, 0.3333, 0.205], ["Si", 0.8333, 0.6667, 0.205], ["Si", 0.8333, 0.1667, 0.205], ["C", 0.1667, 0.6667, 0.2178], ["C", 0.3333, 0.0, 0.2178], ["C", 0.1667, 0.1667, 0.2178], ["C", 0.3333, 0.5, 0.2178], ["C", 0.5, 0.8333, 0.2178], ["C", 0.5, 0.3333, 0.2178], ["C", 0.6667, 0.6667, 0.2178], ["C", 0.8333, 0.0, 0.2178], ["C", 0.6667, 0.1667, 0.2178], ["C", 0.8333, 0.5, 0.2178], ["C", 0.0, 0.8333, 0.2178], ["C", 0.0, 0.3333, 0.2178], ["H", 0.1667, 0.6667, 0.2396], ["H", 0.3333, 0.0, 0.2396], ["H", 0.1667, 0.1667, 0.2396], ["H", 0.3333, 0.5, 0.2396], ["H", 0.5, 0.8333, 0.2396], ["H", 0.5, 0.3333, 0.2396], ["H", 0.6667, 0.6667, 0.2396], ["H", 0.8333, 0.0, 0.2396], ["H", 0.6667, 0.1667, 0.2396], ["H", 0.8333, 0.5, 0.2396], ["H", 0.0, 0.8333, 0.2396], ["H", 0.0, 0.3333, 0.2396], ["O", 0.1608, 0.8321, 0.5898], ["Zn", 0.6758, 0.4995, 0.9484], ["Zn", 0.7231, 0.7048, 0.8396], ["Zn", 0.7938, 0.2068, 0.778], ["Zn", 0.3818, 0.1919, 0.6837], ["O", 0.5832, 0.6973, 0.8109], ["O", 0.3466, 0.4873, 0.6447], ["O", 0.4994, 0.2958, 0.8066], ["Zn", 0.9661, 0.7311, 0.7319], ["O", 0.1957, 0.174, 0.673], ["O", 0.0676, 0.0017, 0.8093], ["O", 0.0944, 0.1806, 0.7594], ["Ba", 0.0822, 0.4873, 0.8406], ["Zn", 0.5027, 0.1717, 0.6085], ["Zn", 0.7015, 0.3354, 0.7178], ["O", 0.1731, 0.8424, 0.9667], ["O", 0.0166, 0.5095, 0.5912], ["Zn", 0.0094, 0.9898, 0.7722], ["Zn", 0.4979, 0.5041, 0.7146], ["O", 0.0574, 0.1459, 0.8641], ["O", 0.6869, 0.8431, 0.8589], ["O", 0.9042, 0.798, 0.7613], ["Zn", 0.8291, 0.8254, 0.6073], ["O", 0.1007, 0.9551, 0.911], ["Zn", 0.9973, 0.0423, 0.8979], ["Zn", 0.5657, 0.8614, 0.7974], ["O", 0.6575, 0.448, 0.9104], ["Zn", 0.0293, 0.6504, 0.6645], ["O", 0.1734, 0.3356, 0.9659], ["O", 0.6675, 0.8336, 0.5912], ["O", 0.831, 0.0609, 0.9083], ["Zn", 0.0324, 0.8137, 0.817], ["Zn", 0.7026, 0.073, 0.9372], ["O", 0.5856, 0.1416, 0.9171], ["O", 0.3332, 0.6683, 0.5909], ["Zn", 0.3013, 0.9081, 0.7266], ["O", 0.852, 0.4958, 0.6468], ["O", 0.5284, 0.5323, 0.8578], ["Zn", 0.8501, 0.4968, 0.6077], ["Zn", 0.8136, 0.7662, 0.6788], ["O", 0.3645, 0.9901, 0.7704], ["Ba", 0.338, 0.9562, 0.8961], ["O", 0.6998, 0.9999, 0.7713], ["O", 0.4948, 0.8353, 0.9116], ["Ba", 0.9155, 0.6613, 0.8919], ["O", 0.9849, 0.9877, 0.9662], ["Zn", 0.0797, 0.9868, 0.6946], ["O", 0.3237, 0.7027, 0.8593], ["Zn", 0.8165, 0.8234, 0.9479], ["O", 0.8756, 0.8683, 0.6446], ["Ba", 0.3975, 0.7166, 0.6703], ["Zn", 0.108, 0.277, 0.7926], ["O", 0.9738, 0.2259, 0.6471], ["Zn", 0.0286, 0.5478, 0.7167], ["O", 0.6663, 0.2373, 0.7551], ["Ba", 0.5875, 0.4779, 0.6409], ["O", 0.5121, 0.5036, 0.9671], ["O", 0.762, 0.2391, 0.6909], ["Zn", 0.346, 0.481, 0.9489], ["Zn", 0.901, 0.3557, 0.6619], ["O", 0.8336, 0.6668, 0.9664], ["Zn", 0.6768, 0.8576, 0.898], ["Zn", 0.6482, 0.9845, 0.6097], ["O", 0.3239, 0.6557, 0.9664], ["Zn", 0.1815, 0.3176, 0.6523], ["Zn", 0.4461, 0.1011, 0.8117], ["Zn", 0.1818, 0.6867, 0.609], ["O", 0.6181, 0.6571, 0.6884], ["Ba", 0.3741, 0.2336, 0.7552], ["O", 0.7338, 0.7291, 0.9136], ["O", 0.2983, 0.0162, 0.8452], ["Zn", 0.1608, 0.0816, 0.8441], ["Zn", 0.4895, 0.8165, 0.9498], ["O", 0.3903, 0.7131, 0.7745], ["Ba", 0.0551, 0.2634, 0.7121], ["O", 0.5205, 0.9757, 0.8226], ["O", 0.6464, 0.9811, 0.6491], ["O", 0.1599, 0.7122, 0.74], ["O", 0.6698, 0.3386, 0.592], ["Zn", 0.545, 0.5344, 0.898], ["Zn", 0.5463, 0.0232, 0.7523], ["O", 0.5046, 0.9955, 0.9667], ["O", 0.5442, 0.5323, 0.7555], ["Zn", 0.3242, 0.6517, 0.8989], ["Zn", 0.4344, 0.5596, 0.7841], ["O", 0.8582, 0.5156, 0.7339], ["Zn", 0.3199, 0.8448, 0.8348], ["O", 0.3321, 0.1577, 0.9654], ["O", 0.4978, 0.0036, 0.5915], ["O", 0.9392, 0.2858, 0.804], ["O", 0.1544, 0.6615, 0.9104], ["O", 0.9894, 0.7667, 0.6925], ["O", 0.0724, 0.4981, 0.6839], ["Zn", 0.8391, 0.0197, 0.6607], ["Ba", 0.1728, 0.9843, 0.6288], ["Zn", 0.9906, 0.1884, 0.6077], ["O", 0.995, 0.0094, 0.5918], ["O", 0.2854, 0.4131, 0.8093], ["O", 0.463, 0.8729, 0.7217], ["O", 0.6664, 0.3335, 0.9674], ["Ba", 0.7433, 0.5144, 0.7821], ["O", 0.835, 0.1722, 0.9656], ["Ba", 0.6949, 0.8248, 0.735], ["O", 0.8723, 0.3697, 0.877], ["Zn", 0.1523, 0.9992, 0.9488], ["Zn", 0.3376, 0.6655, 0.7365], ["O", 0.8948, 0.9819, 0.6978], ["Zn", 0.7065, 0.3107, 0.8971], ["Zn", 0.4876, 0.6941, 0.8474], ["O", 0.2034, 0.7595, 0.6452], ["Zn", 0.3377, 0.5039, 0.6061], ["O", 0.0024, 0.5017, 0.966], ["O", 0.3135, 0.5048, 0.7167], ["Zn", 0.5058, 0.1701, 0.9505], ["O", 0.6622, 0.8371, 0.967], ["O", 0.5036, 0.5017, 0.5917], ["Zn", 0.2484, 0.7815, 0.7781], ["O", 0.5243, 0.3379, 0.707], ["O", 0.8167, 0.157, 0.5911], ["O", 0.481, 0.1763, 0.6492], ["Ba", 0.8006, 0.1115, 0.8505], ["O", 0.1664, 0.3333, 0.5911], ["Zn", 0.4362, 0.3956, 0.8296], ["Ba", 0.0152, 0.3415, 0.9278], ["O", 0.3554, 0.4982, 0.9105], ["Zn", 0.6165, 0.129, 0.6647], ["O", 0.8728, 0.6648, 0.8359], ["O", 0.1494, 0.7244, 0.812], ["O", 0.8311, 0.6599, 0.5917], ["O", 0.2611, 0.0435, 0.7122], ["Zn", 0.15, 0.6736, 0.949], ["O", 0.3357, 0.166, 0.5918]]}, "definitions": "The barrier for holes is the channel's valence edge less the insulator's, and that for electrons is the insulator's conduction edge less the channel's. By our own rule, the glass's valence edge passes over one filled level for every 20 anions, which in oxides usually puts it 0.2 to 0.7 eV under the highest, and with nitrogen can put it further. Its conduction edge passes over up to as many empty levels that are spread over fewer than ten atoms.", "run_times": ["r²SCAN and HSE06 on the channel's crystal (8 atoms): 8 s on 16 vCPUs (Intel Xeon).", "melt, quench and vibrations of the glass with PET-MAD, 6 runs (130 atoms): 1,523 to 2,144 s each on 4 vCPUs (AMD EPYC, Intel Xeon).", "r²SCAN relaxation of the glass in the DFT code, 6 runs (130 atoms): 283 to 1,526 s each on 16 vCPUs (Intel Xeon).", "levels of the glass in the DFT code, once with HSE06 and twice with dielectric-dependent PBE0, 6 runs (130 atoms): 725 to 3,055 s each on 16 vCPUs (Intel Xeon).", "melt and quench of the insulator on the channel with PET-MAD, 10 runs (300 atoms): 898 to 1,646 s each on 16 vCPUs (AMD EPYC, Intel Xeon).", "r²SCAN relaxation of the stack in the DFT code, 10 runs (396 atoms): 366 to 791 s each on 16 vCPUs (AMD EPYC, Intel Xeon)."]}